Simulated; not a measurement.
{"formula": "VMoO5", "space_group": "P4/n", "property": "core-level binding energy in X-ray photoemission", "of": {"line": "Mo 3d5/2"}, "method": {"name": "HSE06 without the valence electrons' spin–orbit coupling, with a core electron taken out of one atom in a supercell of 56 atoms, and the valence electrons relaxed (ΔSCF)", "program": "dft", "known_error": "In our tests without moments, this calculation in HSE06 put 15 measured lines of elements past Ti too low by 0.4 to 2.8 eV, so only differences between one element's crystals should be set against measurements."}, "notes": ["The spins were started in the crystal's antiferromagnetic order, but without its U.", "Counted from the valence band's top, an energy tells as much of that top as of the atom's charge, and a spectrum that is counted from the Fermi level would lie higher.", "The energies are the calculation's own, with no measured line to set their scale. In the supercell, the DFT code's search for a lower state of the electrons was off. Satellites, vibrations and surfaces are left out.", "The remaining notes are on the crystal's structure and ground state.", "A real form can lie above another if it is made at high pressure or temperature. DFT can also misrank two forms, as r²SCAN puts rutile above anatase, and hcp Co above bcc.", "r²SCAN+U+rVV10 can choose the wrong magnetic order, or give one to a crystal that really has none.", "A U can give moments to a compound with one d electron that really has none, as it does the metal SrVO₃, and VO₂, whose ions really pair."], "structure": {"origin_choice": 2, "cell": {"a": 6.552, "c": 4.127}, "sites": [["V", "2c", 0.25, 0.25, 0.3434], ["Mo", "2a", 0.25, 0.75, 0], ["O", "2c", 0.25, 0.25, 0.7325], ["O", "8g", 0.0367, 0.6911, 0.7563]], "relaxed_in": "r²SCAN+U+rVV10 (U = 1 eV on V and 2.7 eV on Mo)", "starting_structure": "a measured one from the Crystallography Open Database"}, "values": {"binding_energy_from_the_valence_band_top_eV": 229.42, "counted_from": "the valence band's top"}, "ground_state": {"method": "r²SCAN+U+rVV10", "program": "dft", "energy_above_hull_meV_per_atom": 21, "magnetic_order": "antiferromagnetic"}, "notes_on_the_results": {"notes": ["The same calculation in plain r²SCAN gives 231.47 eV. Part of that difference is the core's own, and alike in all of the element's crystals.", "The hole leaves the supercell charged. The DFT code adds 0.45 eV for its periodic images, with the electrons' permittivity of 4.4 to 5.5 that it gives in PBEsol+U.", "The remaining notes are on the crystal's structure and ground state.", "The crystal lies 21 meV per atom above another structure of this formula, one from our own calculations in space group P4/n too but with its atoms arranged differently."]}, "run_times": {"this_property": ["HSE06 single point (14 atoms, 64 k-points, spin-polarised): 2.1 min on 16 vCPUs (AMD EPYC).", "PBEsol+U DFPT permittivity and Born charges with their ground state (14 atoms, 128 k-points, 128-point k-mesh for the field's response in a reduced basis, spin-polarised): 2.8 min on 16 vCPUs (AMD EPYC).", "pydefect, image-charge correction: 2 s on 4 vCPUs (AMD EPYC).", "HSE06 ΔSCF core-level binding energy from a ground state and a core-hole run (56 atoms, 16 k-points, spin-polarised): 30 min on 32 vCPUs (AMD EPYC).", "r²SCAN+U+rVV10 single point (14 atoms, 64 k-points, spin-polarised): 16 s on 4 vCPUs (AMD EPYC).", "r²SCAN single point (14 atoms, 64 k-points, spin-polarised): 18 s on 4 vCPUs (AMD EPYC).", "r²SCAN ΔSCF core-level binding energy from a ground state and a core-hole run (56 atoms, 16 k-points, spin-polarised): 1.9 min on 16 vCPUs (AMD EPYC).", "Together these used 18 vCPU-hours."]}}